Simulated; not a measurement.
{"formula": "CaMg2MoN4", "space_group": "Pmn2_1", "property": "spin–orbit splittings at the band edges", "method": {"name": "r²SCAN with spin–orbit coupling", "program": "dft", "known_error": "In our tests on 11 semiconductors with no atom heavier than tellurium, r²SCAN's split-off energies were typically 5% under the measured ones (in Carrier and Wei, arXiv:cond-mat/0403409), while its gaps are usually too narrow, and its spin splittings have had only one test against measurement (Sakano et al., arXiv:1205.3005)."}, "notes": ["The bands, and so the gap, were made self-consistent with spin–orbit coupling, with no atom moved.", "Coordinates of k are in the reciprocal axes of the conventional cell.", "The remaining notes are on the crystal's structure and ground state.", "The gap in r²SCAN is typically 20 to 30% too narrow, by our tests."], "values": {"r²SCAN_gap_without_the_coupling_eV": 3.34, "r²SCAN_gap_with_the_coupling_eV": 3.33, "valence_top_at": "zone-boundary point k = (0, 0.5, 0)", "conduction_bottom_at": "near k = (0.5, 0.17, 0.5)", "valence_spin_splitting_meV": 0, "valence_spin_splitting_coefficient_α_eV_Å": "under 0.05", "conduction_spin_splitting_meV": 0}, "structure": {"cell": {"a": 7.186, "b": 5.843, "c": 5.317}, "sites": [["Ca", "2a", 0, 0.1676, 0], ["Mg", "4b", 0.2464, 0.3306, 0.4831], ["Mo", "2a", 0, 0.8128, 0.4731], ["N", "2a", 0, 0.1317, 0.5379], ["N", "2a", 0, 0.7837, 0.1267], ["N", "4b", 0.2117, 0.6689, 0.5936]], "relaxed_in": "r²SCAN", "starting_structure": "a calculated one from the Alexandria database"}, "ground_state": {"method": "r²SCAN", "program": "dft", "energy_above_hull_meV_per_atom": 1, "magnetic_order": "none"}, "notes_on_the_results": {"notes": ["Without the coupling, the valence edge at the zone-boundary point k = (0, 0.5, 0) has three levels within 181 meV. With it, the second pair of levels there lies 28 meV lower than the first, and the third 182 meV lower. The closest fit to one threefold level has a split-off energy of 10 meV. That doesn't count as a value, since unrelated levels can fit so small an energy by chance.", "Without the coupling, the conduction edge isn't a threefold level that lies clear of the other bands, so it gets no split-off energy.", "Spins at the valence edge: the band's two branches lie within 1 meV of each other. Near the zone-boundary point k = (0, 0.5, 0) they have no splitting that is linear in k, or one with a coefficient under 0.05 eV Å. The fit gives about 0.034, which is too small to be resolved here.", "Spins at the conduction edge: the band's two branches lie within 1 meV of each other. The edge lies 0.179 Å⁻¹ from the zone-boundary point k = (0.5, 0, 0.5), where time reversal makes them meet, and 6.5 meV lower than the band there. That is more than the splitting, so the edge has been moved by something else, and no linear coefficient describes it."]}, "run_times": {"this_property": ["r²SCAN+SOC single point with band energies (16 atoms, 48 k-points, with a search for the band edges over many further k-points): 52 s on 16 vCPUs (AMD EPYC)."]}}